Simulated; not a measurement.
{"formula": "InAlSnF6", "space_group": "Cm", "property": "lattice thermal conductivity", "of": {"temperature_K": 600}, "method": {"name": "the phonons' Boltzmann equation with three-phonon, four-phonon and isotope scattering, and wave-like tunnelling between branches, on forces from r²SCAN+rVV10", "program": "The DFT code, phono3py 4.13 and FourPhonon 1.3, with our own scripts for the force constants", "known_error": "In our tests near 300 K, some in PBEsol, crystals that were too anharmonic for this method or had imaginary modes came out at 0.3 to 4 times the measured value."}, "notes": ["The crystal is taken as perfectly ordered, and any mixing of its elements on one kind of site, as in a solid solution, would usually lower the conductivity, and greatly if their masses differ widely.", "An element's sites are numbered in the order in which the structure lists them.", "Wavevectors q are in the reciprocal axes of the conventional cell.", "The values leave out spin–orbit coupling.", "The remaining notes are on the crystal's structure and ground state.", "The gap of a halide in r²SCAN+rVV10 is typically 25 to 35% too narrow, by our tests."], "caution": "Some of these results are doubtful; see the notes after them.", "structure": {"cell": {"a": 9.117, "b": 6.019, "c": 4.92, "beta": 90.42}, "sites": [["In", "2a", 0, 0, 0], ["Al", "2a", 0.3351, 0, 0.4335], ["Sn", "2a", 0.6603, 0, 0.5322], ["F", "2a", 0.2013, 0, 0.6907], ["F", "2a", 0.4958, 0, 0.2008], ["F", "4b", 0.2395, 0.2162, 0.2507], ["F", "4b", 0.4477, 0.2078, 0.6101]], "relaxed_in": "r²SCAN+rVV10", "starting_structure": "a calculated one from the Alexandria database"}, "values": {"conductivity_W_per_m_K": null}, "ground_state": {"method": "r²SCAN+rVV10", "program": "dft", "energy_above_hull_meV_per_atom": 93, "magnetic_order": "none"}, "notes_on_the_results": {"notes": ["The conductivity isn't settled, since at 600 K the calculated widths of its phonons are on average 22.1% of their frequencies, counting none as over 100%, and we trust this perturbation theory only up to 8%. Without four-phonon scattering, whose calculated rates are unsure once they are so high, the mean width would be 11.8%. The fitted force constants give no imaginary phonon.", "Much of the heat would pass by tunnelling between modes, which this method overestimates in a crystal of weakly bound layers, chains or molecules. The solution itself came to 0.71 W/(m K), as a mean over directions. That and the figures below may be far off, and count as no values. In our tests, crystals that were too anharmonic mostly came out at 0.4 to 0.9 times their measured conductivities, but CuI at 4 times. The force constants were fitted to the forces in 158 randomly displaced supercells, with Born charges found by perturbation theory with r²SCAN.", "By direction, the solution came to 0.91 W/(m K) along a, 0.72 along b and 0.51 along c. The lowest isn't settled, since much of it is tunnelling between modes, which this method overestimates across weakly bound layers or chains.", "The heat capacity is 2.64 MJ/(m³ K). In displacements as large as classical thermal motion's, the cubic forces are 26% of the harmonic ones. The strongest bonds set that figure, which says little of a loosely held atom. Over all the modes, most of which carry little heat, the phonons' widths are on average 22.1% of their frequencies, and would be 11.8% without four-phonon scattering. Four-phonon collisions make 37% of the scattering of those that carry the heat.", "Half of the heat is carried by phonons below 37 cm⁻¹, and nine tenths below 335, in a spectrum that reaches 665 and whose widest gap runs from 434 to 517. Half is carried by free paths of over 1.4 nm, in modes that hold 1.2% of the heat capacity. Half is carried by phonons that are faster than 1.8 km/s, and half by those that live longer than 0.72 ps. These medians follow whichever modes still carry the heat, so more scattering can raise them.", "By frequency, in steps of 100 cm⁻¹ from zero, the shares of the heat are 74, 9, 5, 5, 1 and 3%, with 3% above 600. By branch, counted from the lowest at each wavevector, the first 6 carry 27, 20, 19, 2, 1 and 3%, and the other 21 together 27%.", "These are the 8 modes with the largest shares of the heat on this mesh of 990 wavevectors, each with its number of equivalent wavevectors, its frequency, speed and lifetime, and their joint share: branch 1 at q = (0, 0, 1/11), ×2, 2 cm⁻¹, 5.9 km/s, 3.0 ps, 5.3%; branch 3 at q = (1/5, 0, 0), ×2, 29 cm⁻¹, 3.9 km/s, 3.6 ps, 3.4%; branch 1 at q = (1/5, 1/9, 0), ×4, 7 cm⁻¹, 3.5 km/s, 1.6 ps, 1.9%; branch 2 at q = (0, 1/9, 0), ×2, 12 cm⁻¹, 2.2 km/s, 7.2 ps, 1.8%; branch 3 at q = (0, 1/9, 0), ×2, 19 cm⁻¹, 2.7 km/s, 4.4 ps, 1.6%; branch 3 at q = (0, 0, 1/11), ×2, 19 cm⁻¹, 2.3 km/s, 5.7 ps, 1.5%; branch 3 at q = (1/5, 1/9, 0), ×4, 37 cm⁻¹, 3.4 km/s, 1.3 ps, 1.4%; branch 3 at q = (1/5, 0, −1/11), ×2, 32 cm⁻¹, 3.4 km/s, 2.4 ps, 1.4%. The modes nearest Γ also stand for the longer waves that the mesh misses, so their shares, and those of the lowest frequencies, depend on the mesh. The four-phonon rates are sampled at random, so the lifetime and share of a mode that is scattered mostly that way can be far off.", "It would be 24% higher without four-phonon scattering, the same with one isotope of each element, and the same by relaxation times, which treat every collision as resisting the flow. Tunnelling between modes gives 70% of it, or 0.50 W/(m K), which is left out of the shares of the heat above. Our own correction for the longest sound waves, which phono3py's mesh samples poorly, gives 4% of the conductivity. In grains of 100 nm, whose walls scatter every phonon, it is 0.70 W/(m K), or 99% as much. That includes 0.50 W/(m K) of tunnelling, which was calculated again with the walls' scattering added to the modes' widths. Of the heat in those grains, tunnelling aside, half is carried below 37 cm⁻¹ and nine tenths below 356, and the lowest three branches carry 65%. Tunnelling isn't calculated again for the mean values without four-phonon scattering and with one isotope of each element, but is held at 0.50 W/(m K).", "By the fitted force constants, the lowest optical mode at Γ is 61 cm⁻¹, with 56% of its kinetic energy on F (21% on F1 and 15% on F4), 25% on Sn and 19% on In; and the lowest mode of the waves that double the cell, at q = (0, 0, 1/2), is 36 cm⁻¹, with 68% of its kinetic energy on F (33% on F1 and 18% on F4) and 22% on Sn. Under 40 cm⁻¹ the fit can be off by tens of cm⁻¹, and can hide a weak instability. A mode can be low because its atoms are heavy, so these shares needn't show which atom is held most loosely.", "At 600 K its phonons are strongly damped. Heat then also shifts their frequencies, which is left out, and can change the value by a third or more.", "A separate calculation of its harmonic spectrum, by frozen waves, found no imaginary mode at its own wavevectors.", "The remaining notes are on the crystal's structure and ground state.", "The crystal's relaxation began in space group P1 with 9 atoms in the primitive cell, and ended within 0.03 Å of the higher symmetry of space group Cm."]}, "run_times": {"this_property": ["Drawing of randomly displaced supercells: 2 s on 4 vCPUs (AMD EPYC).", "r²SCAN+rVV10 single point, 76 runs: from 5 s (45 atoms, 6 k-points) to 15 s (45 atoms, 9 k-points) on 16 vCPUs (AMD EPYC), summing to 12 min.", "r²SCAN+rVV10 single point, 86 runs: from 8 s (27 atoms, 2×2×2 k-mesh) to 20 s (45 atoms, 4 k-points) on 4 vCPUs (AMD EPYC), summing to 20 min.", "r²SCAN DFPT permittivity and Born charges with their ground state (9 atoms, 80 k-points, further k-points of its own for the field's response): 12 s on 16 vCPUs (AMD EPYC).", "phono3py and FourPhonon, phonon Boltzmann transport with three-phonon scattering and randomly sampled four-phonon processes, after a fit of force constants to given forces (9 atoms, 990 three-phonon q-points): 10 min on 16 vCPUs (AMD EPYC).", "Together these used 7.3 vCPU-hours."]}}